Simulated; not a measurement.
{"subject": "Diffusion of one Pt adatom on Cu(111) under 3% of biaxial compression", "series": ["Adatoms on Cu(111) under 3% of biaxial compression, in which the adatom changes", "Pt adatoms on Cu(111), under strain, in which the biaxial strain changes"], "substrate": "The cell has Cu₆₄ and one adatom, in 9.77 × 9.77 Å at 60°, and is 21.7 Å high. It was cut from the fcc crystal (a = 3.561 Å in r²SCAN+rVV10), with close-packed rows along x, and its lowest 32 atoms are held. The clean slab was relaxed in each semilocal method, also from one random shake, which found nothing lower by over 0.02 eV. No other reconstruction was tried, whatever the real face does.", "method": {"r²SCAN+rVV10": "Plane-wave PAW in our DFT code, with a cutoff of 570 eV (the middle of a smooth one), 3 × 3 k-points centred on Γ, Gaussian smearing of 0.15 eV extrapolated to zero, and a dipole correction. Sites and saddles were run without spin, unless a test of each found a lower magnetic state. Each site and saddle is converged to 0.03 eV/Å on DFT's own forces, and each saddle's DFT curvature along its path is negative or nearly zero, unless a doubt says otherwise. Forces had an SCF tolerance of 1e-6 eV an atom, which is looser than the default. Each energy had the default, and the program's search for lower electronic states.", "PBEsol": "Converged in the same way at its own lattice constant (+0.1%), with a cutoff of 420 eV. Its points began at r²SCAN+rVV10's, and it had no search of its own for other sites or paths.", "RPBE": "Converged in the same way at its own lattice constant (+3.2%), with a cutoff of 420 eV. Its points began at r²SCAN+rVV10's, and it had no search of its own for other sites or paths.", "search": "The learned potential PET-MAD-S v1.6.0, corrected to this case's 12 r²SCAN+rVV10 points, proposed the structures. From 6 unlike places it found 3 sites and traced 3 paths between sites, and 6 exchanges with one surface atom, of which DFT followed the lowest if it came within about 0.6 eV of the hops. Every energy here is DFT's, but which sites a saddle joins, and the stability of each point in other directions, rest on that corrected potential. An exchange that DFT didn't follow can still end far below the adatom's lowest site.", "left_out": "The energies have no zero-point or thermal part, and no spin–orbit coupling. The cell is neutral, and the surface has no defects but those named."}, "known_errors": ["No measurement on a strained, capped, alloyed or partly covered metal was compared. Against 87 measured barriers on flat faces, mostly of metals, r²SCAN+rVV10's median error is 26% (0.08 eV), more often too high than too low, which misses our mark of 20%. Between cases that share an adatom or a substrate and differ by over 0.1 eV, it has the right order in 169 of 186 pairs, with a mean error of 47% of the mean difference. The measurements have errors too, and those of different laboratories sometimes differ severalfold. On the 67 that all three have, the median errors are 25% in r²SCAN+rVV10, 26% in PBEsol and 19% in RPBE.", "Against 26 measured adsorption energies of metal atoms, nearly all on metals, r²SCAN+rVV10's median error is 26% (0.53 eV; always guessing the measured median gives 15%), and it binds too strongly in 21. That misses our mark of 10%.", "A harder search from other starts, begun on another potential, was made for 24 random cases of this sort. It changed none of 31 barriers by over 0.03 eV, and 2 more had a value in only one of the searches. Rearranged structures are only met by chance, and it met one over 0.1 eV below the usual search's lowest in 1 of those cases. In one its lowest site was 1.6 eV (20%) higher.", "In 15 random cases on flat metals, two more layers with a finer k-mesh and more vacuum changed barriers by a mean of 0.01 eV (2% of their mean size) and at most 0.03 eV, and adsorption energies by a mean of 0.04 eV (1% or less of their mean size) and at most 0.14 eV. In 1 case the larger cell gave no barrier. In one more the two cells' lowest sites were unlike structures, 2.8 eV apart.", "In 11 random cases on flat metals, a wider cell changed barriers by a mean of 0.01 eV (3% of their mean size) and at most 0.07 eV, and adsorption energies by a mean of 0.04 eV (1% of their mean size) and at most 0.11 eV. In one more the two cells' lowest sites were unlike structures, 1.1 eV apart."], "meanings": "An adsorption energy is from the clean slab and the free atom, and is negative where the atom binds. A barrier for hopping is the highest saddle on the lowest route that was found from the adatom's lowest site to a copy of it, less that site's energy. A structure counts as rearranged, and not as a site, if an atom of the slab has left its place, or if the adatom lies over 2 Å below where it would touch the slab from above (by covalent radii).", "energies_eV": {"barrier for hopping, in the easiest direction": {"r²SCAN+rVV10": 0.053, "PBEsol": 0.052, "RPBE": 0.039}, "adsorption energy": {"r²SCAN+rVV10": -4.749, "PBEsol": -4.927, "RPBE": -3.782}}, "agreement_between_methods": ["The barrier for hopping spans 0.014 eV among these 3 methods, or 29% of their mean size.", "The adsorption energy spans 1.145 eV among these 3 methods, or 26% of their mean size.", "They agree on the sign of each energy that more than one of them gives."], "second_code": "r²SCAN+rVV10 single points in VASP, on our DFT code's structures in that functional, at 600 eV and with its own PAW datasets, put the barrier for hopping in the easiest direction at 0.052 eV. That is -0.001 eV (-2%) from our DFT code's, and VASP's largest force on a free atom is 0.02 eV/Å.", "rates_per_second": {"about": "At 25, 100, 250 and 400 °C, for crossing one copy of that saddle from the site that its barrier counts from, by transition-state theory with no tunnelling or recrossing. Every method takes r²SCAN+rVV10's prefactors, which treat the adatom alone, on a held slab, as a quantum harmonic oscillator. The prefactors haven't been checked against measurements, and an error of 0.1 eV in a barrier changes a rate 49-fold at 25 °C and 5.6-fold at 400 °C.", "hopping, in the easiest direction": {"prefactor": "1.5e12, 1.5e12, 1.5e12, 1.5e12 (from vibrations of 1.1, 2.5 and 4.5 THz at the site, and 1.9 and 4.5 THz across the saddle)", "note": "The barrier is under 3 kT from 25 °C in r²SCAN+rVV10, PBEsol and RPBE. The motion is then no longer by separate hops, and the rate is only a scale.", "r²SCAN+rVV10": "1.9e11, 2.8e11, 4.5e11, 5.9e11", "PBEsol": "1.9e11, 2.9e11, 4.6e11, 6.0e11", "RPBE": "3.2e11, 4.4e11, 6.2e11, 7.5e11", "fastest_over_slowest": "1.7, 1.5, 1.4, 1.3"}}, "routes_in_r²SCAN+rVV10": {"barrier for hopping, in the easiest direction": "Routes of this height span the whole plane. On the corrected potential one of them has 4 moves, of 0.8, 0.7, 0.6 and 0.6 Å, and advances by (2.4, 0.0) Å."}, "sites_and_saddles_in_r²SCAN+rVV10": {"lowest site": {"place": "a bridge", "nearest_neighbours_A": "2 Cu at 2.37, 1 Cu at 2.59, 1 Cu at 2.71", "height_over_the_clean_slab's_outermost_atom_A": 1.85, "most_displaced_atom_of_the_slab": "Cu, by 0.21 Å", "adatom's_Bader_charge_e": -0.46, "adatom's_Hirshfeld_moment_muB": 0.0, "change_in_the_work_function_eV": -0.2, "atoms_around_the_adatom_A": "Pt 0.00 0.00 0.00; Cu 0.76 -1.08 -1.97; Cu -0.56 1.20 -1.97; Cu -1.70 -0.98 -1.69; Cu 1.86 1.07 -1.65; Cu -0.53 -3.14 -1.83; Cu -2.98 1.11 -1.83; Cu 3.16 -1.02 -1.84; Cu 0.70 3.25 -1.84; Cu 0.70 0.40 -3.96; Cu 1.94 -3.15 -1.86; Cu -1.76 3.25 -1.86"}, "saddle of the hop": {"energy_over_the_lowest_site_eV": 0.053, "place": "an hcp hollow (above an atom of the second layer)", "nearest_neighbours_A": "1 Cu at 2.40, 1 Cu at 2.41, 1 Cu at 2.42", "height_over_the_clean_slab's_outermost_atom_A": 1.89, "most_displaced_atom_of_the_slab": "Cu, by 0.06 Å", "adatom's_Bader_charge_e": -0.44, "adatom's_Hirshfeld_moment_muB": 0.0, "change_in_the_work_function_eV": -0.21, "adatom's_rough_share_of_the_motion_along_the_path": 0.71, "atoms_around_the_adatom_A": "Pt 0.00 0.00 0.00; Cu 0.03 -1.43 -1.93; Cu -1.23 0.76 -1.92; Cu 1.28 0.75 -1.90; Cu -2.41 -1.38 -1.83; Cu 2.47 -1.38 -1.84; Cu 0.03 2.85 -1.84; Cu 0.03 0.03 -4.00; Cu -1.20 -3.51 -1.89; Cu -3.65 0.73 -1.89; Cu 1.26 -3.51 -1.90; Cu -2.42 2.86 -1.90"}, "other site 1": {"energy_over_the_lowest_site_eV": 0.016, "place": "an fcc hollow (above no atom of the second layer)", "nearest_neighbours_A": "1 Cu at 2.40, 2 Cu at 2.41", "height_over_the_clean_slab's_outermost_atom_A": 1.87, "most_displaced_atom_of_the_slab": "Cu, by 0.07 Å", "adatom's_Bader_charge_e": -0.44, "adatom's_Hirshfeld_moment_muB": 0.0, "change_in_the_work_function_eV": -0.2, "atoms_around_the_adatom_A": "Pt 0.00 0.00 0.00; Cu -1.27 -0.73 -1.91; Cu 0.00 1.46 -1.91; Cu 1.27 -0.73 -1.91; Cu -2.43 1.40 -1.81; Cu 2.44 1.40 -1.81; Cu 0.00 -2.81 -1.81; Cu -1.22 3.54 -1.87; Cu -3.68 -0.71 -1.87; Cu 1.23 3.54 -1.87; Cu -2.45 -2.83 -1.87; Cu 2.45 -2.83 -1.87; Cu 3.68 -0.71 -1.87"}}, "clean_surface": {"work_function_eV": {"r²SCAN+rVV10": 5.09, "PBEsol": 5.06, "RPBE": 4.65}, "top_layer's_d_band_centre_from_the_Fermi_level_eV": {"r²SCAN+rVV10": {"Cu": -2.75}}}, "free_atom": {"moment_muB": {"r²SCAN+rVV10": 2.0, "PBEsol": 2.0, "RPBE": 2.0}, "has_fractional_occupations_in": ["PBEsol"]}, "run_times": ["r²SCAN+rVV10 relaxation of a bulk metal in our DFT code (1 atoms): 8 s on 8 vCPUs (AMD EPYC).", "r²SCAN+rVV10 relaxation of a clean slab in our DFT code (64 atoms): 264 s on 16 vCPUs (AMD EPYC).", "search for sites and paths on the learned potential PET-MAD-S v1.6.0 (65 atoms): 162 s on 8 vCPUs (AMD EPYC).", "r²SCAN+rVV10 single points that steer the search in our DFT code, 2 runs (65 atoms): 115 to 169 s each on 16 vCPUs (AMD EPYC).", "search for sites and paths on the learned potential PET-MAD-S v1.6.0, corrected to the DFT points so far, 7 runs (65 atoms): 71 to 244 s each on 8 vCPUs (AMD EPYC, Intel Xeon).", "r²SCAN+rVV10 points that settle a minimum, and its search for lower states, in our DFT code, 3 runs (65 atoms): 378 to 498 s each on 16 vCPUs (AMD EPYC).", "r²SCAN+rVV10 points that settle a saddle, and its search for lower states, in our DFT code, 2 runs (65 atoms): 433 to 453 s each on 16 vCPUs (AMD EPYC).", "r²SCAN+rVV10 single point of a clean slab, with the search for lower states, in our DFT code (64 atoms): 346 s on 16 vCPUs (AMD EPYC).", "r²SCAN+rVV10 states of a free atom in our DFT code (1 atoms): 323 s on 8 vCPUs (AMD EPYC).", "r²SCAN+rVV10 single points for the adatom's vibrations in our DFT code, 2 runs (65 atoms): 189 to 206 s each on 16 vCPUs (AMD EPYC).", "PBEsol relaxation of a bulk metal in our DFT code (1 atoms): 7 s on 8 vCPUs (AMD EPYC).", "PBEsol relaxation of a clean slab in our DFT code, 2 runs (64 atoms): 10 to 132 s each on 16 vCPUs (AMD EPYC).", "PBEsol single point of a clean slab, with the search for lower states, in our DFT code (64 atoms): 185 s on 16 vCPUs (AMD EPYC).", "PBEsol states of a free atom in our DFT code (1 atoms): 16 s on 8 vCPUs (AMD EPYC).", "PBEsol points that settle a minimum, and its search for lower states, in our DFT code, 3 runs (65 atoms): 120 to 142 s each on 16 vCPUs (AMD EPYC).", "PBEsol points that settle a saddle, and its search for lower states, in our DFT code, 2 runs (65 atoms): 165 to 186 s each on 16 vCPUs (AMD EPYC).", "RPBE relaxation of a bulk metal in our DFT code (1 atoms): 6 s on 8 vCPUs (AMD EPYC).", "RPBE relaxation of a clean slab in our DFT code, 2 runs (64 atoms): 21 to 143 s each on 16 vCPUs (AMD EPYC).", "RPBE single point of a clean slab, with the search for lower states, in our DFT code (64 atoms): 202 s on 16 vCPUs (AMD EPYC).", "RPBE states of a free atom in our DFT code (1 atoms): 24 s on 8 vCPUs (AMD EPYC).", "RPBE points that settle a minimum, and its search for lower states, in our DFT code, 3 runs (65 atoms): 188 to 193 s each on 16 vCPUs (AMD EPYC).", "RPBE points that settle a saddle, and its search for lower states, in our DFT code, 2 runs (65 atoms): 174 to 222 s each on 16 vCPUs (AMD EPYC)."]}